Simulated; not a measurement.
{"formula": "ScFe4Ge6", "space_group": "Fmm2", "property": "Bader charges", "method": {"name": "r²SCAN, with Bader's analysis of the density", "program": "our DFT code", "known_error": "In our tests on over 100 crystals, our DFT code's and VASP's mean charges of an element differed by 0.01 e in the median, and by about 0.3 e at most, in perchlorates, where our DFT code's match a calculation with all the electrons."}, "notes": ["Sites are numbered by element in the order of the structure's list, and are given only where an element's atoms differ by 0.05 e or more.", "A Bader charge is not an oxidation state: in a salt it's usually smaller, and in an alloy it also counts how the atoms share the space.", "Our own script averages the atoms' charges, and gives any maximum of the density on a bond between two like atoms of a non-metal or metalloid to those atoms.", "Electrons between the atoms, as in an electride, count as an atom's unless the density has a maximum there.", "The remaining notes are on the crystal's structure and ground state.", "r²SCAN puts the magnetic metals Cr, Fe and Co too low in energy beside many of their compounds, so one that has been made can seem unstable, most of all where that element is among its competing phases.", "r²SCAN can give a metal moments that are too large, or that the real one lacks, and can choose the wrong order."], "values": {"mean_charges_e": {"Sc": 1.61, "Fe": -0.2, "Ge": -0.14}, "charges_of_unlike_sites_e": {"Fe1": -0.17, "Fe2": -0.23, "Ge1": -0.16, "Ge2": -0.1, "Ge3": -0.14}, "mean_basin_volumes_Å3": {"Sc": 11.7, "Fe": 12.1, "Ge": 17.3}}, "structure": {"cell": {"a": 8.651, "b": 8.685, "c": 8.725}, "sites": [["Sc", "4a", 0, 0, 0], ["Fe", "8c", 0, 0.1653, 0.3967], ["Fe", "8d", 0.1662, 0, 0.5632], ["Ge", "8b", 0.25, 0.25, 0.4809], ["Ge", "8c", 0, 0.1753, 0.6907], ["Ge", "8d", 0.1864, 0, 0.2787]], "relaxed_in": "r²SCAN", "starting_structure": "a calculated one from the Alexandria database"}, "ground_state": {"method": "r²SCAN", "program": "our DFT code", "energy_above_hull_meV_per_atom": 141, "magnetic_order": "antiferromagnetic"}, "notes_on_the_results": {"notes": ["The remaining notes are on the crystal's structure and ground state.", "The crystal's relaxation began in space group I-42m with 11 atoms in the primitive cell, and didn't keep that symmetry."]}, "run_times": {"this_property": ["Our DFT code, r²SCAN single point with Bader charges (22 atoms, 256 k-points, spin-polarised): 3.1 min on 16 vCPUs (AMD EPYC)."]}}